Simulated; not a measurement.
{"formula": "Na3DyCl6", "space_group": "P2_1/c", "property": "large polarons", "method": {"name": "r²SCAN+rVV10, by Fröhlich's model and Feynman's solution of it, from the band masses, the Born charges and the vibrations at Γ, with the response to a field in r²SCAN", "program": "our DFT code", "known_error": "In our tests on six simple semiconductors and halides, the electrons' coupling lay within 20% of the value that follows from measurements in five (listed by Devreese, arXiv:cond-mat/0004497) and was half of it in CuCl (whose measured phonon we took from memory), and holes, edges of d or f bands and compounds of Pb, Bi or Po weren't tested; none of those tests used our PAW files with 4f in the core."}, "notes": ["With 4f held in the core, the band edges are those of the other electrons, and the real crystal may have a 4f level between them.", "Masses are in electron masses, at the polar phonons' energy from each band edge, and α is the Fröhlich coupling. The model leaves out short-range forces, which can trap a carrier whatever its α.", "Here k is in the reciprocal vectors of the cell that is given.", "The remaining notes are on the crystal's structure and ground state.", "Dy is calculated as trivalent, with its 4f electrons held in the core, so their moment and levels are left out. Its PAW file is pslibrary's, regenerated with an added f projector that was set by agreement with VASP.", "The gap in r²SCAN+rVV10 is usually too narrow, but the 4f levels that are left out, above all Pr's and Tb's, can really lie inside a wide gap, and make the real one narrower still."], "caution": "Some of these results are doubtful; see the notes after them.", "values": {"electron_frohlich_coupling": null, "electron_polaron_binding_meV": null, "electron_polaron_mass_m_e": null, "hole_frohlich_coupling": null, "hole_polaron_binding_meV": null, "hole_polaron_mass_m_e": null, "mean_longitudinal_polar_phonon_meV": null}, "structure": {"cell": {"a": 6.7, "b": 7.226, "c": 11.932, "beta": 122.89}, "sites": [["Na", "2a", 0, 0, 0], ["Na", "4e", 0.2077, 0.0882, 0.7418], ["Dy", "2d", 0.5, 0, 0.5], ["Cl", "4e", 0.1114, 0.1802, 0.4313], ["Cl", "4e", 0.2518, 0.6917, 0.4205], ["Cl", "4e", 0.4052, 0.0625, 0.2576]], "relaxed_in": "r²SCAN+rVV10", "starting_structure": "a measured one from the Crystallography Open Database"}, "ground_state": {"method": "r²SCAN+rVV10", "program": "our DFT code", "energy_above_hull_meV_per_atom": 7, "magnetic_order_without_4f_moments": "none"}, "notes_on_the_results": {"notes": ["A polar vibration is so soft that the coupling depends on small errors in the forces. The lowest polar one lies at 18 cm⁻¹, and its kinetic energy is 61% Cl, 21% Dy and 18% Na. Adding (2.5 meV)² to the square of each vibration's energy changes the coupling by more than our limit of 8%.", "ε∞ is 2.70 and ε₀ is too large to be sure of, and 1/ε∞ − 1/ε₀, as a mean over directions, is 0.300. The longitudinal polar modes that screen most lie between 4 and 37 meV. One mean stands for them only roughly. Of all this, only ε∞ counts as a value.", "Electrons, at Γ: the conductivity mass is 2.6, and α uses ⟨√m⟩² = 3.0. Summed over the polar modes, α is 15.51, and with a mean phonon of 18 meV the length √(ħ/2mω) is 8.4 Å. The polaron is bound by 508 meV, and its mass is 5400. With the band's anisotropy, the coupling is taken to add to the polaron's mass as α = 18.65 would in a round band. By direction and band, the masses run from about 1.8 to 12 or more, so one mass stands for them only roughly. The polaron's binding and mass are unsure, since so strongly coupled a carrier may well trap itself and hop, which a large polaron's model doesn't describe. None of these numbers for the electrons counts as a value, since they rest on that soft vibration, and since in r²SCAN+rVV10 another valley at the zone-boundary point k = (0.5, 0.5, −0.5), or a flat stretch of the band, lies within 0.05 eV of their edge, and the model leaves that out.", "Holes, at Γ: the conductivity mass is 1.7, and α uses ⟨√m⟩² = 2.6. Summed over the polar modes, α is 13.58, and with a mean phonon of 18 meV the length √(ħ/2mω) is 9.0 Å. The polaron is bound by 413 meV, and its mass is 13000. With the band's anisotropy, the coupling is taken to add to the polaron's mass as α = 25.07 would in a round band. By direction and band, the masses run from about 0.59 to 8.2 or more, so one mass stands for them only roughly. The polaron's binding and mass are unsure, since so strongly coupled a carrier may well trap itself and hop, which a large polaron's model doesn't describe. None of these numbers for the holes counts as a value, since they rest on that soft vibration.", "The lowest vibration at Γ, at 18 cm⁻¹, is too near zero to tell whether the crystal would distort."]}, "run_times": {"this_property": ["Our DFT code, r²SCAN+rVV10 finite-difference Γ-point phonons with their ground state (20 atoms, 24 k-points): 64 min on 16 vCPUs (AMD EPYC).", "Our DFT code, r²SCAN DFPT permittivity and Born charges with their ground state (20 atoms, 24 k-points, 96-point k-mesh for the field's response in a reduced basis): 3.2 min on 16 vCPUs (AMD EPYC).", "Our DFT code, r²SCAN+rVV10 single point with band energies, 4 runs (20 atoms, 24 k-points): from 8 s (bands at 14 k-points) to 20 s (bands at 105 k-points) on 16 vCPUs (AMD EPYC), summing to 52 s.", "Together these used 18 vCPU-hours."]}}